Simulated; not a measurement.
{"formula": "Tl2Sn3Te4", "space_group": "C2/m", "property": "Bader charges", "method": {"name": "r²SCAN+rVV10, with Bader's analysis of the density", "program": "our DFT code", "known_error": "In our tests on over 100 crystals, our DFT code's and VASP's mean charges of an element differed by 0.01 e in the median, and by about 0.3 e at most, in perchlorates, where our DFT code's match a calculation with all the electrons."}, "notes": ["Sites are numbered by element in the order of the structure's list, and are given only where an element's atoms differ by 0.05 e or more.", "A Bader charge is not an oxidation state: in a salt it's usually smaller, and in an alloy it also counts how the atoms share the space.", "Our own script averages the atoms' charges, and gives any maximum of the density on a bond between two like atoms of a non-metal or metalloid to those atoms.", "Electrons between the atoms, as in an electride, count as an atom's unless the density has a maximum there.", "The values leave out spin–orbit coupling."], "caution": "The crystal's structure or ground state is in some doubt; see the notes after the results.", "structure": {"cell": {"a": 14.443, "b": 4.523, "c": 10.586, "beta": 117.08}, "sites": [["Tl", "4i", 0.4158, 0, 0.5799], ["Sn", "2a", 0, 0, 0], ["Sn", "4i", 0.2121, 0, 0.7939], ["Te", "4i", 0.1834, 0, 0.3027], ["Te", "4i", 0.3842, 0, 0.0806]], "relaxed_in": "r²SCAN+rVV10", "starting_structure": "a calculated one from the Alexandria database"}, "values": {"mean_charges_e": {"Tl": 0.38, "Sn": 0.67, "Te": -0.69}, "charges_of_unlike_sites_e": {"Sn1": 0.72, "Sn2": 0.64}, "mean_basin_volumes_Å3": {"Tl": 35.0, "Sn": 28.3, "Te": 38.2}}, "ground_state": {"method": "r²SCAN+rVV10", "program": "our DFT code", "energy_above_hull_meV_per_atom": 42, "magnetic_order": "none"}, "notes_on_the_results": {"notes": ["The remaining notes are on the crystal's structure and ground state.", "The ground state's bands, in r²SCAN+rVV10, touch or overlap only slightly, and that functional can close a real gap."]}, "run_times": {"this_property": ["Our DFT code, r²SCAN+rVV10 single point with Bader charges (9 atoms, 288 k-points): 34 s on 16 vCPUs (Intel Xeon)."]}}